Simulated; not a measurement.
{"formula": "RbBiClF3", "space_group": "C2/m", "property": "band gap", "method": {"name": "HSE06, without phonons or spin–orbit coupling, but for the values that name the coupling", "program": "dft", "known_error": "In our tests on 56 compounds of Tl, Pb or Bi, HSE06 without spin–orbit coupling missed the measured gap by 0.5 eV on average, and was usually too wide."}, "notes": ["HSE06's band edges were sought on its k-mesh, at points where the ground state's bands lie at or near their edges, and where its own levels pointed to a narrower gap. So a place that symmetry doesn't fix is usually taken from those bands, and is only rough.", "The change that spin–orbit coupling makes to the gap is from HSE06 made self-consistent with it.", "In our tests on 16 gaps under 4 eV, HSE06 with the coupling was 0.2 eV narrower than measured on average, and it can be 1 eV narrower in an ionic crystal.", "Coordinates of k are in the reciprocal axes of the conventional cell."], "structure": {"cell": {"a": 14.648, "b": 4.313, "c": 9.204, "beta": 103.71}, "sites": [["Rb", "4i", 0.1153, 0, 0.4069], ["Bi", "4i", 0.3541, 0, 0.1923], ["Cl", "4i", 0.1534, 0, 0.0673], ["F", "4i", 0.1303, 0, 0.7266], ["F", "4i", 0.3083, 0, 0.393], ["F", "4i", 0.4957, 0, 0.3178]], "relaxed_in": "r²SCAN", "starting_structure": "a calculated one from the Alexandria database"}, "values": {"band_gap_eV": 5.31, "gap_type": "indirect", "valence_top_at": "near k = (0, 0.33, 0.42)", "conduction_bottom_at": "zone-boundary point k = (1, 0, −0.5)", "least_direct_gap_eV": 5.58, "least_direct_gap_at": "zone-boundary point k = (1, 0, −0.5)", "band_gap_with_spin_orbit_eV": 4.71, "least_direct_gap_with_spin_orbit_eV": 4.78}, "ground_state": {"method": "r²SCAN", "program": "dft", "energy_above_hull_meV_per_atom": 37, "band_gap_eV": 4.62, "band_gap_with_spin_orbit_eV": 4.0, "magnetic_order": "none"}, "notes_on_the_results": {"notes": ["The remaining notes are on the crystal's structure and ground state.", "The crystal's relaxation began in space group P-1 with 12 atoms in the primitive cell, and ended within 0.03 Å of the higher symmetry of space group C2/m."]}, "run_times": {"this_property": ["HSE06 single point with band energies, 2 runs (12 atoms): 17 s (16 k-points, bands at 4 k-points) and 24 s (24 k-points, bands at 7 k-points) on 16 vCPUs (Intel Xeon).", "HSE06+SOC single point with band energies (12 atoms, 16 k-points, bands at 4 k-points): 1.8 min on 16 vCPUs (Intel Xeon).", "Together these used 40 vCPU-minutes."]}}